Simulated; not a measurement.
{"formula": "LiTl2TaS4", "space_group": "C2", "property": "spin–orbit splittings at the band edges", "method": {"name": "r²SCAN with spin–orbit coupling", "program": "dft", "known_error": "In our tests on 11 semiconductors with no atom heavier than tellurium, r²SCAN's split-off energies were typically 5% under the measured ones (in Carrier and Wei, arXiv:cond-mat/0403409), while its gaps are usually too narrow, and its spin splittings have had only one test against measurement (Sakano et al., arXiv:1205.3005)."}, "notes": ["The bands, and so the gap, were made self-consistent with spin–orbit coupling, with no atom moved.", "Coordinates of k are in the reciprocal axes of the conventional cell.", "The remaining notes are on the crystal's structure and ground state.", "The gap in r²SCAN+rVV10 is typically 20 to 30% too narrow, by our tests.", "With spin–orbit coupling a gap in r²SCAN+rVV10 is usually too narrow, so it needn't be nearer the real one than the gap without."], "values": {"r²SCAN_gap_without_the_coupling_eV": 2.14, "r²SCAN_gap_with_the_coupling_eV": 1.97, "valence_top_at": "zone-boundary point k = (1, 0, −0.5)", "conduction_bottom_at": "near k = (0.89, 0, −0.72)", "valence_spin_splitting_meV": 0, "valence_spin_splitting_coefficient_α_eV_Å": 0.05, "conduction_spin_splitting_meV": 93}, "structure": {"cell": {"a": 9.855, "b": 8.068, "c": 6.943, "beta": 131.02}, "sites": [["Li", "2a", 0, 0, 0], ["Tl", "2a", 0, 0.4228, 0], ["Tl", "2b", 0, 0.2579, 0.5], ["Ta", "2b", 0, 0.7725, 0.5], ["S", "4c", 0.1555, 0.9433, 0.4449], ["S", "4c", 0.2029, 0.6252, 0.8671]], "relaxed_in": "r²SCAN+rVV10", "starting_structure": "a calculated one from the Alexandria database"}, "ground_state": {"method": "r²SCAN+rVV10", "program": "dft", "energy_above_hull_meV_per_atom": 52, "magnetic_order": "none"}, "notes_on_the_results": {"notes": ["Without the coupling, neither edge is a threefold level that lies clear of the other bands, so no split-off energy is given.", "Spins at the valence edge: the band's two branches lie within 1 meV of each other. Near the zone-boundary point k = (1, 0, −0.5) they part by 2αk, with a linear coefficient α of 0.05 eV Å roughly along [1 0 1], under 0.05 along [0 1 0], and next to nothing at right angles to both. The spins mix Rashba's pattern with Dresselhaus's. Their component along any one axis makes up at most 69% of their squared length, with each direction of k weighted by its splitting squared. Rashba's pattern makes up 22% of the spins' squared length, with the same weights.", "Spins at the conduction edge: the band's two branches lie 93 meV apart, with their spins along [1 0 2]. The edge is a valley away from the k-points at which time reversal makes them meet, so it has no linear coefficient. Of such points the band comes nearest to the edge at the zone-boundary point k = (0.5, 0.5, 0), 122 meV higher, near which its branches part by 2αk, with α of 0.41 eV Å roughly along [3 −2 3], 0.26 roughly along [2 3 2], and 0.10 at right angles to both."]}, "run_times": {"this_property": ["r²SCAN single point, 2 runs (8 atoms): 5 s (45 k-points) and 23 s (192 k-points) on 4 vCPUs.", "r²SCAN single point with band energies, 2 runs (8 atoms, 45 k-points): 10 s (bands at 58 k-points) and 38 s (bands at 117 k-points) on 4 vCPUs.", "r²SCAN+SOC single point with band energies (8 atoms, 45 k-points, with a search for the band edges over many further k-points): 21 s on 16 vCPUs (Intel Xeon).", "Together these used 11 vCPU-minutes."]}}